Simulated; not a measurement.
{"formula": "YScC", "space_group": "P3m1", "property": "orbital make-up of the electronic states", "method": {"name": "r²SCAN+rVV10, with Löwdin's projections of the states", "program": "our DFT code", "known_error": "In our tests on 61 crystals, our DFT code and VASP agreed within 0.05 eV on a centre and 1 point on a share nine times in ten, but another choice of orbitals often changes a share by 10 to 60% of itself, and typically moves a centre by 0.1 eV, or by 0.3 for an early metal's d and 0.7 for a metal's p."}, "notes": ["Our DFT code projects the states on free atoms' orbitals, made orthogonal by Löwdin's method, and our own script averages over energy, so counts and shares are approximate.", "A shell's centre is the mean energy of the middle 80% of its filled states, over all its element's atoms, and its marks are the means around their 10% and 90% points. Its count includes its share of the bonds, so a formally empty shell has one too.", "Energies are from the Fermi level, and states are counted down to −17 eV. A shell may have gaps between its marks, so its centre is a mean and needn't be a level. Weight in a distant band can pull a mark far out, and the centre too.", "Densities of states are of both spins, and are converged to about 5%, except beside narrow peaks and in dips. Those at the Fermi level are averaged over about 0.1 eV, so beside a steep edge they take in its tail.", "The rest of the states lies in shells that aren't named, such as most elements' outer s, or in no orbital, as between the atoms. Most metals' empty p shells aren't projected on, so their neighbours' counts and shares take in part of that weight.", "The d shells of Y and Sc are wide enough to take in part of the neighbours' states, so their weight in the filled states and at the Fermi level can be too high."], "structure": {"cell": {"a": 3.477, "c": 5.874}, "sites": [["Y", "1a", 0, 0, 0], ["Sc", "1b", "1/3", "2/3", 0.4372], ["C", "1c", "2/3", "1/3", 0.2431]], "relaxed_in": "r²SCAN+rVV10", "starting_structure": "a calculated one from the Alexandria database"}, "values": {"filled_shells": {"Y 4d": {"electrons_per_atom": 1.9, "centre_eV": null, "lower_mark_eV": null, "upper_mark_eV": -0.3}, "Sc 3d": {"electrons_per_atom": 1.6, "centre_eV": -1.7, "lower_mark_eV": null, "upper_mark_eV": -0.3}, "C 2p": {"electrons_per_atom": 3.5, "centre_eV": -2.09, "lower_mark_eV": -3.3, "upper_mark_eV": -1.2}}, "states_at_the_fermi_level_per_eV_per_atom": 0.49, "mean_states_per_eV_per_atom_in_ranges_from_the_fermi_level": {"−1.5 to 0 eV": 0.62, "−0.3 to 0 eV": 0.6, "0 to 0.3 eV": 0.52, "0 to 1.5 eV": 0.69}, "shares_at_the_fermi_level_percent": {"Sc 3d": 39, "Y 4d": 38, "C 2p": 6, "the rest": 17}, "states_at_the_fermi_level_per_eV_per_atom_of_its_element": {"Y 4d": 0.56, "Sc 3d": 0.57, "C 2p": 0.095}}, "ground_state": {"method": "r²SCAN+rVV10", "program": "our DFT code", "energy_above_hull_meV_per_atom": null, "magnetic_order": "antiferromagnetic"}, "notes_on_the_results": {"notes": ["Part of Y 4d lies far down, among the s bands, which pull its lower mark down to −7.0 eV, and can pull its centre too, which comes out at −1.97 eV, so neither is given as a value.", "Part of Sc 3d lies far down, among the s bands, which pull its lower mark down to −6.0 eV, so that isn't given as a value.", "Within 1.5 eV of the Fermi level the density of states, per eV and atom and averaged over about 0.1 eV, is highest (1.64) at −1.45 eV. It stays above half of that from −2.08 to −1.38 eV, which reaches beyond those 1.5 eV. Within 1.5 eV of the Fermi level it is lowest (0.13) at −1.20 eV.", "The remaining notes are on the crystal's structure and ground state.", "The spin density's absolute value adds up to 0.82 μB per formula unit, and the moments within atomic spheres, without their signs, to 0.18. Before it's relaxed, this state lies 15.3 meV per atom below the one without spin. DFT often gives a metal weak moments that the real one lacks, so this one's may not be real.", "The energy above the hull has no value, since the competing phases weren't searched for spins that no one atom holds, which could lower them too. The crystal's state without spin lies at least 84 meV per atom above the hull, by our list of measured and predicted phases in the same method, and perhaps much more. Another structure of this formula, one from Alexandria in space group C2/m, lies 72 meV per atom below the crystal's state without spin."]}, "run_times": {"this_property": ["Our DFT code, r²SCAN+rVV10 single point with density of states (6 atoms, 432 k-points, 2,904-point k-mesh for the density of states, spin-polarised): 1.8 min on 4 vCPUs (Intel Xeon)."]}}